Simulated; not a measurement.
{"formula": "Ba3Pd2Zn4", "space_group": "C2/m", "property": "electric field gradients and quadrupole couplings", "method": {"name": "r²SCAN", "program": "our DFT code", "known_error": "In our tests on 74 crystals, 83 quadrupole couplings of various elements lay typically 10% from the measured ones, and within 25% four times in five, though small ones can be far off."}, "notes": ["The gradients are for atoms at rest. Vzz is the tensor's principal value of largest size. A coupling is the size of eQVzz/h, for the isotope's tabulated quadrupole moment Q (Stone, IAEA, INDC(NDS)-0833, 2021). A site's number counts its element's sites in the structure's order.", "The gradient at Pd is what is left of large parts that cancel. In our repeats of gradients over 0.3 × 10²¹ V/m² that passed our other checks, our DFT code's and VASP's sizes differed by over a quarter at 3 of 36 sites of Pd and 12 of 55 of Pt."], "caution": "Some of these results are doubtful; see the notes after them.", "structure": {"cell": {"a": 11.888, "b": 4.355, "c": 9.873, "beta": 110.95}, "sites": [["Ba", "2a", 0, 0, 0], ["Ba", "4i", 0.3932, 0, 0.3162], ["Pd", "4i", 0.3256, 0, 0.7042], ["Zn", "4i", 0.1663, 0, 0.4365], ["Zn", "4i", 0.2713, 0, 0.9384]], "relaxed_in": "r²SCAN", "starting_structure": "a calculated one from the Alexandria database"}, "values": {"sites": {"Ba1": {"Vzz_1e21_V_per_m2": -8.95, "asymmetry": 0.49, "isotope": "137Ba", "quadrupole_coupling_size_MHz": 51.1, "highest_NQR_line_MHz": 26.6}, "Ba2": {"Vzz_1e21_V_per_m2": 6.09, "asymmetry": 0.85, "isotope": "137Ba", "quadrupole_coupling_size_MHz": 34.8, "highest_NQR_line_MHz": 19.3}, "Pd": {"Vzz_1e21_V_per_m2": -7.03, "asymmetry": 0.96, "isotope": "105Pd", "quadrupole_coupling_size_MHz": 112, "highest_NQR_line_MHz": 29.9}, "Zn1": {"Vzz_1e21_V_per_m2": 4.69, "asymmetry": 0.2, "Vzz_axis": "at 70° to its shortest bond (to Pd)", "isotope": "67Zn", "quadrupole_coupling_size_MHz": 13.8, "highest_NQR_line_MHz": 4.11}, "Zn2": {"Vzz_1e21_V_per_m2": -5.42, "asymmetry": 0.99, "isotope": "67Zn", "quadrupole_coupling_size_MHz": 16.0, "highest_NQR_line_MHz": 4.24}}}, "ground_state": {"method": "r²SCAN", "program": "our DFT code", "energy_above_hull_meV_per_atom": 46, "magnetic_order": "none"}, "notes_on_the_results": {"notes": ["At Ba1, Ba2 and Pd, a coarser mesh of k-points may change the gradient by up to a quarter, or by 0.04 × 10²¹ V/m² where it is small.", "Where the asymmetry is near 1, Vzz's sign and axis say little.", "The remaining notes are on the crystal's structure and ground state.", "Another structure of this formula, one from Alexandria in space group C2/m too but with its atoms arranged differently, lies 11 meV per atom below the crystal."]}, "run_times": {"this_property": ["Our DFT code, r²SCAN single point with electric field gradients, 2 runs (9 atoms): 23 s (800 k-points) and 36 s (1,920 k-points) on 16 vCPUs."]}}